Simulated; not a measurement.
{"formula": "Zr", "space_group": "P6_3/mmc", "property": "relaxed structure and ground state", "method": {"name": "vdW-DF-cx", "program": "VASP 6.6.1", "in_general": "The crystal is relaxed with density functional theory in VASP, a plane-wave PAW code, using vdW-DF-cx, a nonlocal van der Waals functional, with spin. DFT starts from a learned potential's guess (PET-MAD or PET-OMat) where that lies near the starting structure, and from the starting structure too where the guess goes far. A few collinear magnetic orders are tried wherever a moment survives, and the relaxation keeps the starting symmetry unless such an order lowers it. All this is at 0 K, for perfectly ordered crystals, without zero-point energy, spin–orbit coupling or a Hubbard U. VASP gives the energies, forces and stresses, and our own optimiser moves the atoms and the cell, with the stress corrected for the finite cutoff."}, "values": {"volume_Å3_per_atom": 22.55, "density_g_per_cm3": 6.72, "formation_energy_eV_per_atom": 0.0, "band_gap_eV": 0.0, "magnetic_order": "none"}, "structure": {"cell": {"a": 3.19, "c": 5.118}, "sites": [["Zr", "2c", "1/3", "2/3", 0.25]], "relaxed_in": "vdW-DF-cx", "starting_structure": "a measured one from the Crystallography Open Database", "before_relaxation": {"space_group": "P6_3/mmc", "cell": {"a": 3.232, "c": 5.147}, "sites": [["Zr", "2c", "1/3", "2/3", 0.25]]}}, "measured": ["Measured at an unlisted temperature: a = 3.232 Å and c = 5.147 Å (Wyckoff, Crystal Structures, volume 1, 1963; COD 9008523). The relaxed volume is 3.1% smaller."], "notes_on_the_results": {"notes": ["Relaxed Zr: space group P6_3/mmc, 2 atoms in the primitive cell, 22.55 Å³ per atom, 6.72 g/cm³", "Neighbours: Zr has 12 Zr (6 at 3.15 and 6 at 3.19 Å) [anticuboctahedron].", "Formation energy: 0.000 eV per atom, from hcp Zr (space group P6_3/mmc).", "Magnetism: no moments. No lower state came from starting with parallel or opposed spins.", "Band gap (vdW-DF-cx): none, so it is a metal. The density of states at the Fermi level, averaged over about 0.1 eV, is 0.98 per eV per atom."]}, "run_times": {"this_calculation": ["VASP, vdW-DF-cx single point, 6 runs (light settings): from 14 s (2 atoms, 1,152 k-points) to 74 s (4 atoms, 576 k-points, spin-polarised) on 16 vCPUs, summing to 3.8 min.", "The learned potential PET-OMat, finite-difference Hessian to precondition DFT's relaxation, 2 runs (2 atoms): 12 s each on 4 vCPUs (AMD EPYC).", "VASP, vdW-DF-cx relaxation, 2 runs (2 atoms): 70 s (1,152 k-points, 4 steps) and 85 s (3,179 k-points, 3 steps) on 16 vCPUs.", "VASP, vdW-DF-cx single point with band energies (2 atoms, 1,152 k-points, bands at 222 k-points): 49 s on 16 vCPUs (AMD EPYC).", "Together these used 1.9 vCPU-hours."]}}